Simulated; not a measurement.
{"film": "amorphous In–Ga oxide (In:Ga = 2:1)", "defect": "one added H", "method": "Plane-wave PAW DFT in VASP 6.6.1, with the potentials In_d, Ga_d_GW, Zn, O and H, at 450 eV, in a periodic amorphous cell of about 72 metal atoms, made self-consistent at the one k-point (¼, ¼, ¼). Each run begins with a rough one in PBEsol, which in a charged cell gives a BRMIX warning, as it starts from neutral atoms. Every run is a single point at a structure that r²SCAN relaxed in our DFT code, in a cell that a learned potential had quenched. A defect's structure is a minimum from a search about one site. It needn't be the lowest there, nor its charge the stable one. The cell has one defect for about 100 O, and a uniform background cancels any charge. Its O are matched to the perfect film's by the least movement, which also names any vacant site, and a distance from the defect is from the nearest of that site and its H. r²SCAN and LAK are meta-GGAs, and HSE06 is a screened hybrid. A shift is a core electron's binding energy, as XPS sees it, less its element's mean in the perfect cell. An initial-state shift has no hole, and is that of the depth of r²SCAN's 1s level, for the metals too. A shift with the hole comes from the cost in total energy of taking an electron from one atom's O 1s, In 3d, Ga 2p or Zn 2p shell and out of the cell, while the valence electrons relax, without spin, and the atoms and the other core electrons are held. That cost less the 1s level's depth is set against its mean over eight O, or two atoms of that metal, drawn at random from the perfect cell, and the difference is added to the initial-state shift. A defect's cell is aligned with the perfect one on the levels of the half of the atoms that lie furthest from the defect. The atoms described are any hydroxyl's O, the nearest metal to any H on metal and, where electrons are trapped, the nearby metal or pair of metals whose spheres gain most s electrons in r²SCAN. Beside an H, those must also match the metals that hold the electrons in our DFT code. If that leaves no O or no metal, the most changed one is added, which is that within 4 Å whose 1s level the defect moves most, up or down. In, Ga and Zn count as bonded to O within 2.65, 2.35 and 2.5 Å, and to H within 2.45, 2.2 and 2.25, and H to O within 1.3.", "film's_making": "The film is modelled by 8 cubic, periodic and stoichiometric cells of 180 atoms, with no surface and no hydrogen of their own. A learned potential cooled each from a melt, at 10 K/ps from 1,900 to 700 K, at no pressure. r²SCAN relaxed the cells to zero pressure, though a cube keeps a shear stress of about 1 GPa, and aged them: it put a vacancy (neutral, and +2) or a proton at each O, or a hydride beside each metal atom, relaxed, undid that and relaxed again, and kept any form that was over 0.04 eV lower with no O–O or metal–metal bond. A wider search can still find lower ones. A sputtered or ALD film isn't made so, and its structure may differ.", "known_errors": "An initial-state shift can have the wrong sign beside a defect: in our first 450 or so defects, r²SCAN's hole added 0.4 to 1.0 eV at a hydroxyl, and took 0.3 to 1.0 eV from a metal with trapped electrons, 0.2 ± 0.1 from a hydride's metal and 0.1 ± 0.2 from an O beside a vacancy. Beside a charged defect that was alone, with no free carriers, the shifts would be roughly 0.2 eV higher for each positive charge and lower for each negative one, which can be 100% of them, and that isn't added. The few drawn atoms leave the zero of the shifts with a hole unsure by about 0.04 eV, or 8% of a shift of 0.5 eV. In five defects' cells, a cutoff of 600 eV or four k-points moved r²SCAN's shifts by at most 0.01 eV, or 2% of their mean size. Between gases, such shifts were within about 5% of those of PySCF with all electrons, though each metal had only two or three gases. No larger cell was tried, and no second code has repeated a film.", "lab_check": "Against hydroxyls' measured O 1s shifts in eight crystalline hydroxides and oxyhydroxides, r²SCAN's were 14% (0.16 eV) off on average, mostly too small, which passes our bar of 25%. LAK's and HSE06's were 12% off. In amorphous InGaZnO₄, ZnGa₂O₄ and ZnAl₂O₄, seven separations of O 1s from a metal's line, less the same in that metal's own oxide, were 92% (0.23 eV) off in r²SCAN, which misses that bar, though the sources themselves scatter by 0.1 to 0.3 eV. The shifts of metal–metal bonds in GaSe and InSe had the right sign and were 33% too small, but are too few for a test. No shift at a vacancy or a hydride was checked.", "series": "XPS shifts: added H atoms in amorphous In–Ga oxide (In:Ga = 2:1)", "cell": {"name": "cell 5, site 131", "atoms_with_no_defect": "In48 Ga24 O108", "side_Å": 13.2, "film's_density_g/cm³": 6.44}, "charge": "−1", "hydrogen_is": "a hydroxyl", "atoms_within_4_Å_of_the_defect_or_described_below,_by_their_numbers_in_this_cell,_xyz_in_Å": "H 180: 0.00 0.00 0.00; O 161: -0.31 -0.11 -0.91; O 165: -0.54 0.92 2.02; O 150: 0.49 -2.19 0.84; In 25: 0.08 -2.23 -1.22; In 15: -0.91 1.93 -1.41; O 131: 2.32 0.46 1.02; In 29: 1.04 -0.41 2.49; Ga 61: -2.21 0.14 1.75; O 96: -2.61 1.30 0.30; O 104: 0.60 2.85 -0.35; Ga 59: 2.27 2.17 -0.01; O 75: 2.01 -1.69 -1.79; O 110: -2.62 -1.59 1.26; O 88: 2.95 1.14 -1.45; O 153: 0.04 1.02 -3.34; In 42: 1.82 0.01 -3.00; In 43: 3.64 -0.69 -0.30; O 102: -0.49 -1.60 3.35; In 41: -1.26 -3.07 1.97; O 100: -2.71 1.41 -2.36; In 2: 5.03 -3.07 0.40", "about_this_form": ["Its H is bonded as at charge +1, and metals nearby trap the two further electrons. Except in Ga-rich films with no In, such forms nearly always lie over their site's form at +1 in HSE06, even with the Fermi level at the conduction edge.", "The film doesn't go back once this defect is undone, so its changes include a lasting rearrangement."], "atoms": [{"line": "O 1s of atom 161", "is": "a hydroxyl's O", "neighbours_(and_how_many_O_each_metal_has)": "In at 2.18 Å (5 O), In at 2.18 Å (6 O); H at 0.968 Å", "from_the_defect_Å": 0.97, "in_the_perfect_film": "In at 2.07 Å (5 O), In at 2.08 Å (5 O), In at 2.24 Å (6 O)", "moved_from_there_Å": 0.4, "initial-state_shift_in_r²SCAN_eV": 0.67, "of_which_the_change_from_the_perfect_film_eV": 1.41, "shift_with_the_hole_eV": {"r²SCAN": 1.42, "LAK": 1.59, "HSE06": 1.43}}, {"line": "In 3d of atom 43", "is": "a metal with a share of the trapped electrons", "neighbours": "O at 2.20, 2.20, 2.26, 2.27 and 2.42 Å; nearest metal In at 2.84 Å", "from_the_defect_Å": 3.72, "in_the_perfect_film": "O at 2.04, 2.16, 2.16, 2.17, 2.25 and 2.25 Å; nearest metal Ga at 3.08 Å", "moved_from_there_Å": 0.23, "s_electrons_gained_in_r²SCAN": 0.11, "initial-state_shift_in_r²SCAN_eV": 0.41, "of_which_the_change_from_the_perfect_film_eV": 0.7, "shift_with_the_hole_eV": {"r²SCAN": -0.18, "LAK": -0.18, "HSE06": -0.22}}, {"line": "In 3d of atom 2", "is": "a metal with a share of the trapped electrons", "neighbours": "O at 2.21, 2.25, 2.31, 2.35 and 2.40 Å; nearest metal In at 2.84 Å", "from_the_defect_Å": 5.91, "in_the_perfect_film": "O at 2.05, 2.08, 2.16, 2.22 and 2.24 Å; nearest metal Ga at 3.12 Å", "moved_from_there_Å": 0.41, "s_electrons_gained_in_r²SCAN": 0.11, "initial-state_shift_in_r²SCAN_eV": 0.35, "of_which_the_change_from_the_perfect_film_eV": 0.12, "shift_with_the_hole_eV": {"r²SCAN": -0.29, "LAK": -0.29, "HSE06": -0.36}}], "other_atoms_within_4_Å": {"columns": "the atom (and its neighbours), its distance from the defect in Å, its initial-state shift in r²SCAN, and the change in that from the perfect film, in eV", "rows": ["O 165 (InGa2) 2.28 -0.03 0.29", "O 150 (In3Ga) 2.40 0.49 0.37", "In 25 (5 O) 2.54 0.51 0.44", "In 15 (6 O, was 5 O) 2.56 0.48 -0.02", "O 131 (In3Ga) 2.58 0.28 0.21", "In 29 (6 O) 2.73 -0.10 0.10", "Ga 61 (4 O) 2.82 0.26 0.01", "O 96 (In3Ga) 2.93 0.73 -0.17", "O 104 (In2Ga) 2.94 0.08 -0.13", "Ga 59 (5 O) 3.14 0.06 -0.02", "O 75 (In4) 3.18 0.50 0.61", "O 110 (In2Ga) 3.31 0.08 -0.12", "O 88 (In2Ga2) 3.48 0.22 0.13", "O 153 (In4) 3.49 0.57 0.37", "In 42 (5 O, was 6 O) 3.51 0.17 0.39", "O 102 (In4) 3.74 0.05 0.13", "In 41 (6 O) 3.86 0.28 0.10", "O 100 (In4) 3.86 0.58 -0.01"]}, "initial-state_shifts_in_r²SCAN_of_the_cell's_107_O_other_than_a_hydroxyl's": {"mean_change_from_the_perfect_film_of_the_11_within_4_Å_eV": 0.15, "greatest_eV": {"here": 0.88, "at_the_same_sites_in_the_perfect_film": 0.93}, "number_over_+0.8_eV": {"here": 2, "at_the_same_sites_in_the_perfect_film": 5}}, "rough_addition_to_the_shifts_beside_the_defect_if_it_were_alone,_with_no_background_or_free_carriers,_as_a_point_charge_in_the_film's_calculated_static_permittivity_eV": -0.18, "mean_seconds_for_one_hole_on_16_vCPUs,_with_the_last_two_starting_from_r²SCAN's_orbitals": {"the start in PBEsol": 312, "r²SCAN": 615, "LAK": 845, "HSE06": 2947}, "run_times": ["r²SCAN ground state, with core levels and field gradients, in VASP, 2 runs (180 to 181 atoms): 651 to 672 s each on 16 vCPUs (AMD EPYC).", "single points with a core hole in r²SCAN, then LAK, then HSE06, in VASP, 3 runs (181 atoms): 2,984 to 5,685 s each on 16 vCPUs (Intel Xeon).", "LAK ground state, with core levels and field gradients, in VASP (181 atoms): 736 s on 16 vCPUs (AMD EPYC).", "HSE06 ground state, with core levels and field gradients, in VASP (181 atoms): 4,144 s on 16 vCPUs (AMD EPYC)."]}